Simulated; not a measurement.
{"formula": "MnGa4", "space_group": "Im-3m", "property": "sound speeds, the Debye temperature, and rough estimates of the thermal conductivity", "method": {"name": "Christoffel's equation for sound, starting from the crystal as relaxed in PBEsol", "program": "dft", "run_in": "PBEsol", "by_quantity": ["Debye temperature, longitudinal speed of sound, transverse speed of sound: PBEsol, from the elastic constants"], "in_general": "The elastic constants, from strained cells in the ground state's own method, give the speeds and the Debye temperature. Cahill's model gives the conductivity of a glass, and Slack's formula a rough one for the crystal, with no scattering calculated and the anharmonicity guessed from Poisson's ratio. In our test on 51 measured crystals, with r²SCAN's elastic constants, Slack's was typically off by a factor of 2.6, either way. The ground state's own program gives the stresses. Our own scripts fit the elastic constants to them, and apply the published formulas."}, "values": {"longitudinal_sound_speed_of_a_polycrystal_in_km/s": 5.49, "shear_sound_speed_of_a_polycrystal_in_km/s": 3.29, "Debye_mean_of_the_sound_speeds_in_km/s": 3.64, "highest_sound_speed_in_any_direction_in_km/s": 5.59, "lowest_sound_speed_in_any_direction_in_km/s": 3.11, "acoustic_impedance_of_a_polycrystal_in_MRayl": 36.3, "Debye_temperature_from_the_elastic_constants_in_K": 423, "least_lattice_thermal_conductivity_at_300_K_by_Cahill's_model_in_W/(m_K)": 0.91, "lattice_thermal_conductivity_at_300_K_by_Slack's_formula_in_W/(m_K)": null}, "structure": {"cell": {"a": 5.511}, "sites": [["Mn", "2a", 0, 0, 0], ["Ga", "8c", 0.25, 0.25, 0.25]], "relaxed_in": "PBEsol", "starting_structure": "a calculated one from the Materials Project"}, "notes_on_the_results": {"notes": ["Sound, from the elastic constants by the DFT code's PBEsol: in a polycrystal 5.49 km/s lengthwise and 3.29 in shear, from a bulk modulus of 104 GPa, a shear modulus of 71.7 GPa and a density of 6.62 g/cm³. Its acoustic impedance is 36.3 MRayl.", "The three waves' speeds in km/s are 5.34, 3.42 and 3.42 along a. Over all directions they range from 3.11 to 5.59.", "Debye temperature: 423 K, from a mean speed of 3.64 km/s, which is over the single crystal's directions and weights the slowest waves most.", "Cahill's model gives 0.91 W/(m K) at 300 K for the conductivity that its lattice would have as a glass, which is roughly the least that it could have.", "In PBEsol it is a metal, whose electrons carry and scatter heat, so Slack's estimate is left out."]}, "run_times": {"this_calculation": ["PBEsol relaxation in a fixed cell for the elastic constants, 3 runs (10 atoms, 12×12×12 k-mesh, spin-polarised, 1 step): 43 s to 1.8 min each on 16 vCPUs (Intel Xeon), summing to 4.0 min."]}}